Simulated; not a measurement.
{"property": "hyperfine couplings of a paramagnetic defect, as ESR and ENDOR would see them", "host": "wurtzite GaN", "formula": "GaN", "defect": "As on a site of N next to Mg on a site of Ga", "symbol": "As_N–Mg_Ga", "charge": 0, "spin_S": "1/2", "method": "Every coupling is calculated by DFT, and not measured, in the plane-wave PAW program VASP 6.6.1 (a patched build), with the tensors as in Szász, Hornos, Marsman and Gali (Phys. Rev. B 88, 075202). Each is under its method's name: the screened hybrid HSE06; DD-PBE0, an unscreened hybrid with a share of 1/ε∞ = 0.184 of exact exchange (with ε∞ from r²SCAN in our DFT code); the meta-GGA r²SCAN; or the GGA PBEsol. With less exact exchange a trapped carrier tends to spread further. The cell has 156 sites, on r²SCAN's lattice from our DFT code, with the Γ point alone, a cutoff of 405 eV and the PAW files As_GW, Ga_d_GW, Mg_pv and N. The starting structure and the spin came from an earlier search over sites, shapes and spins, in r²SCAN and HSE06 in our DFT code. HSE06 relaxed it at that spin, aiming at forces under 0.05 eV/Å. Each method was then made self-consistent at that one structure and spin, from HSE06's orbitals. To show the one k-point's error, which is probably smaller in the hybrids, PBEsol was also run on a 2×2×2 Monkhorst–Pack mesh. The contact term includes VASP's perturbative term for the core's polarisation at N, which VASP finds with a GGA's potential in every method. It leaves out the frozen core's polarisation at As, Ga and Mg. The calculation is scalar-relativistic, with no spin–orbit coupling, and so has no g shift and no orbital term. It has no vibrations either. Nuclear spins, moments and abundances are from EasySpin's table, after Stone (IAEA INDC(NDS)-0658 and 0650).", "lab_check": "For nuclei other than transition-metal guests' own, the method passed its check against 73 measured couplings of 45 centres: HSE06's median error in a coupling's size was 7%, with 65 within 30%. DD-PBE0's was 7%, r²SCAN's 10% and PBEsol's 19%. HSE06's median error in 16 measured quadrupole couplings' sizes was 8%, and 58 of 71 centres had the point group of their source's model. Signs weren't checked, and many of the measured values were read from abstracts or from others' tables. Another 8 measured centres have no finished calculation.", "known_error": "In tests in HSE06 on a few centres, the largest coupling of the atom with the most spin changed by up to 7% in a cell twice as large (5 centres, in SiC, AlN, Si₃N₄ and HfO₂), by up to 3% with a higher cutoff and finer grids (9 centres), and by under 1% when relaxed further (10). In the first two of those tests, weaker couplings changed by up to 11% and 6%. All of those were at the Γ point. For five more centres in smaller cells of InGaZnO₄, In₂O₃ and ZnO, three of them at a mean-value point, the higher cutoff and finer grids changed none by over 4%. In narrower gaps the spin reaches further, and the errors are larger: for Se⁺ in Si, in PBEsol, 512 sites on a mesh changed the nearest Si's coupling by about 20%, and a weaker one by over a factor of two. Each PAW file was tested on a few small radicals or free ions, against all-electron X2C in PySCF in the same functional, with the coupling's operator by our own code. Each isotope below has VASP's error in a for the worst test with s-like spin, and for the worst with pure p or d spin, whose a comes from polarisation alone, where there was such a test. Those errors are percentages of the all-electron HSE06 value, and a positive one lies on the side away from zero. With p or d spin, much of r²SCAN's and PBEsol's difference from HSE06 in a is this error in the core's treatment, so b and the atoms' spins compare the functionals more fairly. The field gradients weren't tested in that way. Quadrupole couplings of B, Zn, Ga, Ge and In may be somewhat off. Searching 61 defects again, with three times the random moves, found a lower state at 7 of their 183 stable charges (4%).", "definitions": "Couplings are for H = S·A·I, with the state's whole spin S, and include the sign of the isotope's magnetic moment. The isotropic part a is the contact term. The axial part b is half of the dipolar principal value of largest size, so an axial tensor has a + 2b along its axis and a − b across it. At g = 2, 28.0 MHz splits a line by 1 mT. Vzz is the electric field gradient's principal value of largest size, and η is |Vxx − Vyy|/|Vzz|. In the methods other than HSE06, b and Vzz are from the principal values whose axes lie nearest to HSE06's. An atom's spin is the net spin, in electrons, of all the space that is nearer to it than to any other atom, so a vacancy's is shared among its neighbours. The parts by angular momentum are those within its PAW sphere, which misses much of a diffuse orbital and can take in some of a neighbour's. Places are in Å from the defect's middle. They and the axes are in the Cartesian frame of the primitive cell below. A small v is a vacancy.", "structure_in_HSE06": {"in_words": "One As lies on a 4-fold site of N, with 3 Ga at 2.28 to 2.29 Å and 1 Mg at 2.52 Å. One Mg lies 0.68 Å from a 4-fold site of Ga, with 4 N at 1.99 to 2.46 Å and 1 As at 2.52 Å. Those two atoms are 2.52 Å apart.", "atoms_as_element_x_y_z_spin": ["As 0.00 0.00 1.26 0.52", "Mg 0.00 0.00 -1.26 0.06", "N 1.73 0.99 -1.29 0.06", "N -1.73 1.00 -1.29 0.06", "N 0.00 -1.99 -1.29 0.06", "Ga 0.00 -2.14 2.07 0.02", "Ga -1.86 1.07 2.07 0.02", "Ga 1.86 1.07 2.07 0.02", "N 0.00 0.00 -3.72 0.00"]}, "spin_on_all_atoms_by_element": {"HSE06": {"As": 0.53, "Ga": 0.06, "Mg": 0.06, "N": 0.36}, "DD-PBE0": {"As": 0.51, "Ga": 0.06, "Mg": 0.06, "N": 0.38}, "r²SCAN": {"As": 0.48, "Ga": 0.05, "Mg": 0.05, "N": 0.42}, "PBEsol": {"As": 0.43, "Ga": 0.08, "Mg": 0.05, "N": 0.45}, "PBEsol on the mesh": {"As": 0.43, "Ga": 0.08, "Mg": 0.05, "N": 0.43}}, "isotopes": {"⁷⁵As": {"I": "3/2", "γ/2π_MHz/T": 7.315, "Q_barn": 0.314, "natural_abundance_percent": 100.0, "tests_on_radicals": {"with s-like spin": {"all_electron_a_in_HSE06_MHz": 1127, "VASP's_error_percent": {"HSE06": 2, "r²SCAN": -3, "PBEsol": 3}}, "with pure p spin": {"all_electron_a_in_HSE06_MHz": -25.0, "VASP's_error_percent": {"HSE06": 43, "r²SCAN": 218, "PBEsol": -30}}, "VASP's_error_in_b_in_HSE06_percent": 1}}, "²⁵Mg": {"I": "5/2", "γ/2π_MHz/T": -2.608, "Q_barn": 0.199, "natural_abundance_percent": 10.0, "tests_on_radicals": {"with s-like spin": {"all_electron_a_in_HSE06_MHz": -177, "VASP's_error_percent": {"HSE06": 0, "r²SCAN": -6, "PBEsol": 0}}, "VASP's_error_in_b_in_HSE06_percent": 1}}, "⁶⁹Ga": {"I": "3/2", "γ/2π_MHz/T": 10.248, "Q_barn": 0.171, "natural_abundance_percent": 60.108, "tests_on_radicals": {"with s-like spin": {"all_electron_a_in_HSE06_MHz": 1783, "VASP's_error_percent": {"HSE06": -1, "r²SCAN": -3, "PBEsol": 0}}, "with pure p spin": {"all_electron_a_in_HSE06_MHz": -310, "VASP's_error_percent": {"HSE06": 22, "r²SCAN": 31, "PBEsol": 5}}, "VASP's_error_in_b_in_HSE06_percent": -2}}, "¹⁴N": {"I": "1", "γ/2π_MHz/T": 3.078, "Q_barn": 0.02044, "natural_abundance_percent": 99.632, "tests_on_radicals": {"with s-like spin": {"all_electron_a_in_HSE06_MHz": 127, "VASP's_error_percent": {"HSE06": 2, "r²SCAN": 13, "PBEsol": 5}}, "with pure p spin": {"all_electron_a_in_HSE06_MHz": 26.2, "VASP's_error_percent": {"HSE06": 6, "r²SCAN": 67, "PBEsol": 22}}, "VASP's_error_in_b_in_HSE06_percent": 3}}}, "about_the_shells": "No symmetry was imposed on the runs. The approximate point group has those of the crystal's operations that keep the nearby atoms within 0.07 Å (0.2 Å in a flexible network, if its bonds match), and the main spins and their couplings within 15%, in HSE06 or on a mesh if one was run. Spins and tensors are averaged over it, since the supercell and its k-point often have less symmetry than the defect. Where they split like nuclei by more than that, the group found is too low. A shell is the nuclei of one element that lie about as far from the defect's middle and whose principal values match within about 5% of the largest, by symmetry or by chance. Its values are their mean, and its place, neighbours and axis are those of one of them. Only the defect's own atoms, those with the most spin and the most strongly coupled are given, and none that lies nearly as close to the defect's image in the next cell. The values are for one frozen structure, whose spin can be gathered on fewer atoms than ESR finds. A real centre that hops or tunnels between like distortions shows their average, and one on another of the host's sites may differ.", "approximate_point_group": "C3v", "shells": [{"nucleus": "⁷⁵As", "count": 1, "role": "the defect's own and the one with the most spin in HSE06", "place_Å": "0.00 0.00 1.26", "neighbours": "3 Ga at 2.28 to 2.29 Å and 1 Mg at 2.52 Å", "spin_on_each_atom": {"HSE06": 0.525, "DD-PBE0": 0.505, "r²SCAN": 0.478, "PBEsol": 0.426, "PBEsol on the mesh": 0.435}, "spin_in_its_sphere_in_HSE06": {"s": 0.01, "p": 0.307}, "isotropic_a_MHz": {"HSE06": 112, "DD-PBE0": 92.7, "r²SCAN": 109, "PBEsol": 109, "PBEsol on the mesh": 109}, "axial_b_MHz": {"HSE06": 209, "DD-PBE0": 202, "r²SCAN": 193, "PBEsol": 170, "PBEsol on the mesh": 174}, "principal_values_in_HSE06_MHz": [530, -96.7, -96.7], "axis_of_b_in_HSE06": "0.00 0.00 1.00", "quadrupole_coupling_eQVzz/h_MHz": {"HSE06": 225, "DD-PBE0": 214, "r²SCAN": 193, "PBEsol": 170, "PBEsol on the mesh": 175}, "η_in_HSE06": 0.0}, {"nucleus": "²⁵Mg", "count": 1, "role": "the defect's own", "place_Å": "0.00 0.00 -1.26", "from_the_nearest_atom_with_the_most_spin_Å": 2.52, "neighbours": "4 N at 1.99 to 2.46 Å and 1 As at 2.52 Å", "spin_on_each_atom": {"HSE06": 0.057, "DD-PBE0": 0.055, "r²SCAN": 0.051, "PBEsol": 0.049, "PBEsol on the mesh": 0.05}, "spin_in_its_sphere_in_HSE06": {"s": -0.002, "p": 0.006, "d": 0.007}, "isotropic_a_MHz": {"HSE06": 5.84, "DD-PBE0": 5.37, "r²SCAN": 4.38, "PBEsol": 2.3, "PBEsol on the mesh": 2.41}, "axial_b_MHz": {"HSE06": -1.64, "DD-PBE0": -1.57, "r²SCAN": -1.52, "PBEsol": -1.27, "PBEsol on the mesh": -1.29}, "principal_values_in_HSE06_MHz": [7.48, 7.48, 2.56], "axis_of_b_in_HSE06": "0.00 0.00 1.00", "quadrupole_coupling_eQVzz/h_MHz": {"HSE06": 21.8, "DD-PBE0": 21.3, "r²SCAN": 21.2, "PBEsol": 19.6, "PBEsol on the mesh": 19.7}, "η_in_HSE06": 0.0}, {"nucleus": "⁶⁹Ga", "count": 3, "place_Å": "1.86 1.07 2.07", "from_the_nearest_atom_with_the_most_spin_Å": 2.29, "neighbours": "3 N at 1.92 to 1.94 Å and 1 As at 2.29 Å", "spin_on_each_atom": {"HSE06": 0.015, "DD-PBE0": 0.015, "r²SCAN": 0.013, "PBEsol": 0.016, "PBEsol on the mesh": 0.016}, "spin_in_its_sphere_in_HSE06": {"s": -0.002, "p": 0.003, "d": 0.005}, "isotropic_a_MHz": {"HSE06": -38.0, "DD-PBE0": -35.8, "r²SCAN": -37.1, "PBEsol": -23.5, "PBEsol on the mesh": -24.7}, "axial_b_MHz": {"HSE06": 4.89, "DD-PBE0": 4.85, "r²SCAN": 4.26, "PBEsol": 4.33, "PBEsol on the mesh": 4.57}, "principal_values_in_HSE06_MHz": [-43.3, -42.5, -28.2], "axis_of_b_in_HSE06": "0.85 0.49 0.20", "quadrupole_coupling_eQVzz/h_MHz": {"HSE06": 13.4, "DD-PBE0": 12.9, "r²SCAN": 11.5, "PBEsol": 10.9, "PBEsol on the mesh": 11.3}, "η_in_HSE06": 0.81}, {"nucleus": "¹⁴N", "count": 3, "place_Å": "-1.73 1.00 -1.29", "from_the_nearest_atom_with_the_most_spin_Å": 3.24, "neighbours": "3 Ga at 1.91 to 1.93 Å and 1 Mg at 2.00 Å", "spin_on_each_atom": {"HSE06": 0.064, "DD-PBE0": 0.066, "r²SCAN": 0.071, "PBEsol": 0.072, "PBEsol on the mesh": 0.072}, "spin_in_its_sphere_in_HSE06": {"s": 0.003, "p": 0.045}, "isotropic_a_MHz": {"HSE06": 7.57, "DD-PBE0": 7.03, "r²SCAN": 8.85, "PBEsol": 5.54, "PBEsol on the mesh": 5.85}, "core's_part_of_a_in_HSE06_MHz": -3.31, "axial_b_MHz": {"HSE06": 3.38, "DD-PBE0": 3.47, "r²SCAN": 3.73, "PBEsol": 3.59, "PBEsol on the mesh": 3.57}, "principal_values_in_HSE06_MHz": [14.3, 4.21, 4.18], "axis_of_b_in_HSE06": "0.62 -0.36 0.70", "quadrupole_coupling_eQVzz/h_MHz": {"HSE06": -1.85, "DD-PBE0": -1.85, "r²SCAN": -1.88, "PBEsol": -1.81, "PBEsol on the mesh": -1.79}, "η_in_HSE06": 0.22}, {"nucleus": "¹⁴N", "count": 3, "place_Å": "1.62 0.94 4.00", "from_the_nearest_atom_with_the_most_spin_Å": 3.32, "neighbours": "4 Ga at 1.94 to 1.96 Å", "spin_on_each_atom": {"HSE06": 0.045, "DD-PBE0": 0.045, "r²SCAN": 0.049, "PBEsol": 0.047, "PBEsol on the mesh": 0.046}, "spin_in_its_sphere_in_HSE06": {"s": 0.003, "p": 0.032}, "isotropic_a_MHz": {"HSE06": 6.05, "DD-PBE0": 5.7, "r²SCAN": 6.91, "PBEsol": 4.89, "PBEsol on the mesh": 5.18}, "core's_part_of_a_in_HSE06_MHz": -2.35, "axial_b_MHz": {"HSE06": 2.4, "DD-PBE0": 2.43, "r²SCAN": 2.6, "PBEsol": 2.41, "PBEsol on the mesh": 2.33}, "principal_values_in_HSE06_MHz": [10.9, 3.67, 3.61], "axis_of_b_in_HSE06": "0.42 0.24 0.88", "quadrupole_coupling_eQVzz/h_MHz": {"HSE06": 0.41, "DD-PBE0": 0.41, "r²SCAN": 0.42, "PBEsol": 0.41, "PBEsol on the mesh": 0.4}, "η_in_HSE06": 0.03}, {"nucleus": "⁶⁹Ga", "count": 6, "place_Å": "-1.61 2.76 -0.59", "from_the_nearest_atom_with_the_most_spin_Å": 3.7, "neighbours": "4 N at 1.91 to 1.96 Å", "spin_on_each_atom": {"HSE06": -0.001, "DD-PBE0": -0.001, "r²SCAN": -0.001, "PBEsol": 0.0, "PBEsol on the mesh": 0.0}, "spin_in_its_sphere_in_HSE06": {"p": -0.001}, "isotropic_a_MHz": {"HSE06": -7.82, "DD-PBE0": -7.84, "r²SCAN": -9.77, "PBEsol": -8.78, "PBEsol on the mesh": -8.57}, "axial_b_MHz": {"HSE06": 0.25, "DD-PBE0": 0.25, "r²SCAN": 0.3, "PBEsol": 0.29, "PBEsol on the mesh": 0.29}, "principal_values_in_HSE06_MHz": [-8.23, -7.9, -7.32], "axis_of_b_in_HSE06": "0.46 -0.52 0.71", "quadrupole_coupling_eQVzz/h_MHz": {"HSE06": -11.8, "DD-PBE0": -11.6, "r²SCAN": -11.4, "PBEsol": -11.2, "PBEsol on the mesh": -11.2}, "η_in_HSE06": 0.61}, {"nucleus": "⁶⁹Ga", "count": 3, "place_Å": "-1.67 0.96 -3.22", "from_the_nearest_atom_with_the_most_spin_Å": 4.88, "neighbours": "4 N at 1.93 to 2.00 Å", "spin_on_each_atom": {"HSE06": 0.004, "DD-PBE0": 0.004, "r²SCAN": 0.004, "PBEsol": 0.005, "PBEsol on the mesh": 0.005}, "spin_in_its_sphere_in_HSE06": {"p": 0.003, "d": 0.002}, "isotropic_a_MHz": {"PBEsol": -0.2, "PBEsol on the mesh": 2.95}, "axial_b_MHz": {"HSE06": 2.75, "DD-PBE0": 2.95, "r²SCAN": 3.27, "PBEsol": 3.64, "PBEsol on the mesh": 3.51}, "principal_values_in_HSE06_MHz": [-5.95, -5.85, 2.34], "axis_of_b_in_HSE06": "-0.23 0.13 0.96", "quadrupole_coupling_eQVzz/h_MHz": {"HSE06": 11.8, "DD-PBE0": 11.7, "r²SCAN": 11.4, "PBEsol": 11.1, "PBEsol on the mesh": 11.1}, "η_in_HSE06": 0.54}, {"nucleus": "⁶⁹Ga", "count": 6, "place_Å": "1.59 2.78 4.62", "from_the_nearest_atom_with_the_most_spin_Å": 4.64, "neighbours": "4 N at 1.94 to 1.95 Å", "spin_on_each_atom": {"HSE06": 0.001, "DD-PBE0": 0.001, "r²SCAN": 0.001, "PBEsol": 0.002, "PBEsol on the mesh": 0.002}, "spin_in_its_sphere_in_HSE06": {"p": 0.001, "d": 0.001}, "isotropic_a_MHz": {"HSE06": -4.44, "DD-PBE0": -4.2, "r²SCAN": -5.72, "PBEsol": -3.24, "PBEsol on the mesh": -2.52}, "axial_b_MHz": {"HSE06": 0.81, "DD-PBE0": 0.86, "r²SCAN": 0.88, "PBEsol": 0.93, "PBEsol on the mesh": 0.99}, "principal_values_in_HSE06_MHz": [-5.42, -5.09, -2.82], "axis_of_b_in_HSE06": "-0.20 0.97 0.13", "quadrupole_coupling_eQVzz/h_MHz": {"HSE06": 2.66, "DD-PBE0": 2.62, "r²SCAN": 2.53, "PBEsol": 2.45, "PBEsol on the mesh": 2.48}, "η_in_HSE06": 0.4}], "agreement_between_methods": {"about": "Each is against HSE06. The overlap is 1 − Σ|s − s′|/Σ(|s| + |s′|) over all atoms, and is 1 where their spins are the same. The counts and the mean are over the shells above that have a principal value of 5 MHz or more in HSE06, and the mean is of the changes' sizes, in the principal value whose axis lies nearest to that of HSE06's largest.", "DD-PBE0": {"overlap_of_the_atoms'_spins": 0.98, "shells_with_the_same_sign_of_a": "8 of 8", "same_strongest_shell": true, "mean_change_in_the_largest_principal_value_percent": 4}, "r²SCAN": {"overlap_of_the_atoms'_spins": 0.94, "shells_with_the_same_sign_of_a": "8 of 8", "same_strongest_shell": true, "mean_change_in_the_largest_principal_value_percent": 17}, "PBEsol": {"overlap_of_the_atoms'_spins": 0.9, "shells_with_the_same_sign_of_a": "8 of 8", "same_strongest_shell": true, "mean_change_in_the_largest_principal_value_percent": 23}}, "host_crystal": {"space_group": "P6_3mc", "primitive_cell_Å": ["3.1839 0.0000 0.0000", "-1.5920 2.7574 0.0000", "0.0000 0.0000 5.1846"], "supercell_matrix": [[3, -1, 1], [-2, -3, 2], [1, -2, -2]], "nearest_image_Å": 12.6}, "run_times": ["a rough start in PBEsol or PBEsol+U, an HSE06 relaxation, and the couplings in HSE06 and then in the three other methods, and in PBEsol on a mesh, in VASP (156 atoms): 7,849 s on 32 vCPUs (AMD EPYC)."]}